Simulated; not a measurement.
{"formula": "Th3Au3Pb4", "space_group": "I-43d", "property": "vacancy", "of": {"defect": "Th vacancy", "charge": 0}, "method": {"name": "r²SCAN supercell, relaxed in a fixed cell", "program": "dft", "known_error": "In 25 pure metals the vacancy's energy was 0.3 eV from the measured one on average and up to 1.1 eV off; no alloy or metallic compound was checked, and of magnetic compounds only two oxides, whose O vacancies were 0.3 and 0.9 eV too high."}, "notes": ["It is in a supercell of 60 atoms that repeats every 10.2 Å.", "Its cell was run without spin, so no moment was looked for.", "In the compound the chemical potential of Th is at most its element's, and wherever it is lower, the vacancy costs less by as much.", "The values leave out spin–orbit coupling."], "caution": "The crystal's structure or ground state is in some doubt; see the notes after the results.", "values": {"formation_energy_with_its_atom_put_in_its_element_eV": 3.75, "the_same_with_no_atom_moved_eV": 3.95, "element_as": "fcc Th (space group Fm-3m)", "change_of_net_moment_muB": null}, "structure": {"cell": {"a": 10.202}, "sites": [["Th", "12a", 0.375, 0, 0.25], ["Au", "12b", 0.875, 0, 0.25], ["Pb", "16c", 0.0926, 0.0926, 0.0926]], "relaxed_in": "r²SCAN", "starting_structure": "a calculated one from the Alexandria database"}, "ground_state": {"method": "r²SCAN", "program": "dft", "energy_above_hull_meV_per_atom": 0, "magnetic_order": "none"}, "notes_on_the_results": {"notes": ["Relaxing moves the nearest atoms: 4 Au by 0.07 Å outwards; 8 Pb by 0.10 Å inwards on average.", "A learned potential (PET-OMat) gave DFT its first guess, and found no other low minimum by pushing the atoms around this vacancy.", "The remaining notes are on the crystal's structure and ground state.", "Spin–orbit coupling takes the ground state's density of states at the Fermi level from 0.79 to 0.53 per eV per atom. So large a change may come from a sharp peak, and is then unreliable."]}, "run_times": {"this_property": ["The learned potential PET-OMat, relaxations of a supercell with a vacancy (59 atoms, 1 defect position): 29 s on 16 vCPUs (Intel Xeon).", "r²SCAN relaxation in a fixed cell, 2 runs (9 k-points, 4 steps): 61 s (60 atoms) and 70 s (59 atoms) on 16 vCPUs (Intel Xeon).", "r²SCAN single point, 3 runs: from 58 s (59 atoms, 9 k-points) to 2.9 min (59 atoms, 100 k-points) on 16 vCPUs (Intel Xeon), summing to 4.9 min.", "r²SCAN single point (20 atoms, 3×3×3 k-mesh): 14 s on 4 vCPUs (Intel Xeon).", "Together these used 2.0 vCPU-hours.", "Its runs, timed or not, include those on the perfect crystal, but not any shared ones behind its element's energy."]}}